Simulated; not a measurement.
{"formula": "FeCoAlB2", "space_group": "Amm2", "property": "relaxed structure and formation energy", "method": {"name": "r²SCAN", "program": "dft", "known_error": "On magnetic metals in our tests, it missed measured formation enthalpies by 0.08 eV per atom and volumes by 2% on average. Its competing phases and elements may have used any of our builds. Put on one zero, their energies agreed within 0.13 meV per atom in nine of ten, but about one magnetic run in fifty ended in another state."}, "notes": ["A learned potential took the relaxation's first steps, and DFT finished it. No distortion of lower symmetry was looked for, except any that an order of spins or orbitals brings, so the crystal may be unstable against one.", "The hull is built from a list of measured and predicted phases of these elements, in the same method. Most of those were relaxed by a learned potential and then loosely by DFT, which in a few left the potential's cell as it was.", "In our tests the cohesive energies of 22 transition metals missed by 0.4 eV per atom on average, and a compound carries its elements' errors in proportion.", "The states at the Fermi level are averaged over about 0.1 eV.", "A label such as B1 counts that element's sites, in the structure's order.", "Our list of phases has no other structure of this formula, so none was compared.", "r²SCAN puts the magnetic metals Cr, Fe and Co too low in energy beside many of their compounds, so one that has been made can seem unstable, most of all where that element is among its competing phases. In our tests, the formation energies of CoSb, Co₂P, Zr₂Co, HfCo₂, FeGe, FeSi and Cr₃Si lay about 0.1 to 0.2 eV per atom above measured ones, but those of Pt's alloys with Cr or Fe (CrPt₃, FePt, FePt₃ and Fe₃Pt) lay about as far below.", "r²SCAN can give a metal moments that are too large, or that the real one lacks, and can choose the wrong order."], "structure": {"cell": {"a": 2.784, "b": 2.943, "c": 10.926}, "sites": [["Fe", "2a", 0, 0, 0], ["Co", "2a", 0, 0, 0.2906], ["Al", "2b", 0.5, 0, 0.6461], ["B", "2b", 0.5, 0, 0.4404], ["B", "2b", 0.5, 0, 0.8532]], "relaxed_in": "r²SCAN", "before_relaxation": {"source": "a calculated one from the Open Quantum Materials Database", "space_group": "Amm2", "cell": {"a": 2.781, "b": 2.926, "c": 11.138}, "sites": [["Fe", "2a", 0, 0, 0], ["Co", "2a", 0, 0, 0.2956], ["Al", "2b", 0.5, 0, 0.6483], ["B", "2b", 0.5, 0, 0.4414], ["B", "2b", 0.5, 0, 0.8542]]}}, "values": {"formation_energy_eV_per_atom": -0.271, "energy_above_hull_meV_per_atom": 53, "cohesive_energy_eV_per_atom": 5.34, "band_gap_eV": 0.0, "states_at_fermi_level_per_eV_per_atom": 0.43, "unenhanced_sommerfeld_coefficient_mJ_per_K2_per_mol_of_atoms": 1.0, "density_g_per_cm3": 6.06, "volume_Å3_per_atom": 8.95, "magnetic_order": "ferromagnetic", "kind_of_order_is_decided_in_this_method": true, "net_moment_μB_per_formula_unit": 2.17, "dimensions_of_bonding": 3, "is_polar": true, "nearest_neighbours_Å": {"B–B": 1.75, "Fe–B": 2.12, "Co–B": 2.14, "Al–B": 2.25}, "neighbours": {"Fe": "6 B (2 at 2.12 and 4 at 2.13 Å), 4 Al at 2.58 Å, 2 Co at 2.72 Å and 2 Fe at 2.78 Å", "Co": "6 B (4 at 2.14 and 2 at 2.15 Å), 4 Al at 2.57 Å, 2 Fe at 2.72 Å and 2 Co at 2.78 Å", "Al": "2 B at 2.25 and 2.26 Å (180° apart), 4 Co at 2.57 Å, 4 Fe at 2.58 Å and 2 Al at 2.78 Å", "B1": "2 B at 1.75 Å (114° apart), 4 Fe at 2.13 Å, 2 Co at 2.15 Å and 1 Al at 2.25 Å", "B2": "2 B at 1.75 Å (114° apart), 2 Fe at 2.12 Å, 4 Co at 2.14 Å and 1 Al at 2.26 Å"}, "lowest_mixture_of_other_formulas": [{"formula": "Fe2AlB2", "space_group": "Pbam", "share_of_atoms": 0.5, "formation_energy_eV_per_atom": -0.319, "structure_is_from": "our own calculations"}, {"formula": "CoAl", "space_group": "Pm-3m", "share_of_atoms": 0.2, "formation_energy_eV_per_atom": -0.537, "structure_is_from": "the Materials Project"}, {"formula": "CoB", "space_group": "Pnma", "share_of_atoms": 0.2, "formation_energy_eV_per_atom": -0.287, "structure_is_from": "the Materials Project"}, {"formula": "B", "share_of_atoms": 0.1}], "energy_above_that_mixture_meV_per_atom": 53}, "notes_on_the_results": {"notes": ["The formation energy is relative to ferromagnetic bcc Fe, ferromagnetic fcc Co (lower in r²SCAN than its usual form), fcc Al and α-rhombohedral B."]}, "run_times": {"relaxation_and_ground_state": ["The learned potential PET-OMat, first guess at the structure, which DFT may not use (5 atoms): 8 s on 4 vCPUs (AMD EPYC).", "r²SCAN single point, 21 runs: from 8 s (5 atoms, 196 k-points, spin-polarised) to 30 s (10 atoms, 540 k-points, spin-polarised, light settings) on 4 vCPUs (AMD EPYC), summing to 6.3 min.", "r²SCAN single point, 7 runs (spin-polarised): from 10 s (10 atoms, 594 k-points, light settings) to 17 s (10 atoms, 440 k-points, light settings) on 16 vCPUs (AMD EPYC), summing to 92 s.", "r²SCAN relaxation, 4 runs (spin-polarised): from 16 s (5 atoms, 880 k-points, 7 steps) to 21 s (10 atoms, 462 k-points, 8 steps) on 16 vCPUs (AMD EPYC), summing to 75 s.", "r²SCAN single point with band energies (5 atoms, 1,872 k-points, bands at 691 k-points, spin-polarised): 22 s on 16 vCPUs (AMD EPYC).", "Together these used 76 vCPU-minutes."]}}